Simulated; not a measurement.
{"formula": "HfPdSn", "space_group": "F-43m", "property": "dielectric response", "method": {"name": "r²SCAN perturbation theory, at 0 K", "program": "dft", "known_error": "In our tests against measurements, in r²SCAN, electronic permittivities over 5, in transition metals' compounds, were typically 16% too high (12 crystals), and static ones from 20 to 40 were 16% off (20, mostly measured at room temperature)."}, "notes": ["In our tests on crystals that have gaps under 1.5 eV and no Pb or Bi, the electronic permittivity was up to 40% off.", "The indices and the reflectance, at normal incidence, hold well below the gap and above the vibrations, and the polarisability is by Clausius and Mossotti's relation.", "The listed frequencies are harmonic, at Γ and transverse, with each degenerate set given once. Stability away from Γ wasn't calculated.", "The static permittivity is for a cell that keeps its shape, so it leaves out any part from a piezoelectric strain.", "The values leave out spin–orbit coupling.", "The remaining notes are on the crystal's structure and ground state.", "In an intermetallic compound, boride, carbide or silicide of a transition metal, the gap in r²SCAN can be too wide as well as too narrow."], "caution": "Some of these results are doubtful; see the notes after them.", "structure": {"cell": {"a": 6.323}, "sites": [["Hf", "4a", 0, 0, 0], ["Pd", "4c", 0.25, 0.25, 0.25], ["Sn", "4b", 0.5, 0.5, 0.5]], "relaxed_in": "r²SCAN", "starting_structure": "a measured one from the Crystallography Open Database"}, "values": {"static_permittivity": 21.3, "electronic_permittivity": 17.3, "ionic_permittivity": 4.05, "refractive_index": 4.16, "principal_refractive_indices": [4.158, 4.158, 4.158], "birefringence": 0.0, "reflectance_below_the_gap": 0.375, "electronic_polarisability_Å3_per_formula_unit": 12.7, "static_permittivity_tensor": [[21.3, 0, 0], [0, 21.3, 0], [0, 0, 21.3]], "electronic_permittivity_tensor": [[17.3, 0, 0], [0, 17.3, 0], [0, 0, 17.3]], "born_charges_e": [{"site": "Hf", "mean": 2.8}, {"site": "Pd", "mean": -3.55}, {"site": "Sn", "mean": 0.74}], "infrared_active_frequencies_cm-1": [151, 189], "permittivity_that_each_adds": [1.17, 2.87], "other_optical_frequencies_cm-1": [], "highest_polar_longitudinal_frequency_cm-1": 206}, "ground_state": {"method": "r²SCAN", "program": "dft", "energy_above_hull_meV_per_atom": 0, "magnetic_order": "none"}, "notes_on_the_results": {"notes": ["The k-mesh may be coarse for the vibrations. It wasn't refined further, since a small error in their forces would change the static permittivity by under 4%.", "Of the 4.05 that the ions add to the mean permittivity, 2.87 comes from the vibration at 189 cm⁻¹ (kinetic energy 68% Pd and 27% Sn) and 1.17 from that at 151 cm⁻¹ (51% Hf and 43% Sn). The polar vibrations' mean frequency, weighted by what each adds and taken over inverse squares, is 175 cm⁻¹.", "The lowest optical vibration's kinetic energy is 51% Hf and 43% Sn, and the highest one's 68% Pd and 27% Sn."]}, "run_times": {"this_property": ["r²SCAN DFPT Γ-point phonons, permittivity and Born charges with their ground state (3 atoms, 6×6×6 k-mesh, 6×6×6 k-mesh for the density and further k-points of its own for the field's response): 22 s on 4 vCPUs (AMD EPYC)."]}}